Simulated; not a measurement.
{"formula": "K2CuGa3Se6", "space_group": "C2/c", "property": "relaxed structure and ground state", "method": {"name": "optB86b-vdW", "program": "VASP 6.6.1", "in_general": "The crystal is relaxed with density functional theory in VASP, a plane-wave PAW code, using optB86b-vdW, a nonlocal van der Waals functional, with spin. DFT starts from a learned potential's guess (PET-MAD or PET-OMat) where that lies near the starting structure, and from the starting structure too where the guess goes far. A few collinear magnetic orders are tried wherever a moment survives, and the relaxation keeps the starting symmetry unless such an order lowers it. All this is at 0 K, for perfectly ordered crystals, without zero-point energy, spin–orbit coupling or a Hubbard U. VASP gives the energies, forces and stresses, and our own optimiser moves the atoms and the cell, with the stress corrected for the finite cutoff."}, "values": {"volume_Å3_per_atom": 26.31, "density_g_per_cm3": 4.34, "formation_energy_eV_per_atom": -0.805, "band_gap_eV": 1.16, "least_direct_gap_eV": 1.16, "magnetic_order": "none"}, "structure": {"cell": {"a": 11.061, "b": 11.08, "c": 20.799, "beta": 97.7}, "sites": [["K", "8f", 0.0853, 0.1916, 0.0808], ["K", "8f", 0.17, 0.4341, 0.419], ["Cu", "8f", 0.2504, 0.3132, 0.2501], ["Ga", "4e", 0, 0.0583, 0.25], ["Ga", "4e", 0, 0.5677, 0.25], ["Ga", "8f", 0.0337, 0.1872, 0.8818], ["Ga", "8f", 0.2172, 0.4368, 0.6189], ["Se", "8f", 0.0886, 0.2977, 0.5476], ["Se", "8f", 0.0999, 0.4323, 0.1807], ["Se", "8f", 0.1152, 0.0559, 0.6795], ["Se", "8f", 0.1344, 0.194, 0.3192], ["Se", "8f", 0.1512, 0.3183, 0.8203], ["Se", "8f", 0.191, 0.0761, 0.9526]], "relaxed_in": "optB86b-vdW", "starting_structure": "a measured one from the Crystallography Open Database", "before_relaxation": {"space_group": "C2/c", "cell": {"a": 11.031, "b": 11.05, "c": 20.808, "beta": 97.71}, "sites": [["K", "8f", 0.0847, 0.1906, 0.0797], ["K", "8f", 0.1667, 0.4371, 0.4196], ["Cu", "8f", 0.2499, 0.3129, 0.2504], ["Ga", "4e", 0, 0.0569, 0.25], ["Ga", "4e", 0, 0.5678, 0.25], ["Ga", "8f", 0.0323, 0.1871, 0.8809], ["Ga", "8f", 0.2174, 0.4381, 0.6202], ["Se", "8f", 0.0854, 0.302, 0.5499], ["Se", "8f", 0.101, 0.4343, 0.1808], ["Se", "8f", 0.1129, 0.0582, 0.6795], ["Se", "8f", 0.1355, 0.1903, 0.3184], ["Se", "8f", 0.1479, 0.3168, 0.8204], ["Se", "8f", 0.1862, 0.0725, 0.9505]]}}, "measured": ["Measured at an unlisted temperature: a = 11.031 Å, b = 11.050 Å, c = 20.808 Å and β = 97.71° (Ma et al., Inorganic Chemistry, 2003; COD 4313156). The relaxed volume is 0.5% larger. In the measured cell, the relaxed fractional coordinates put every atom within 0.08 Å of its measured place."], "notes_on_the_results": {"notes": ["Relaxed K₂CuGa₃Se₆: space group C2/c, 48 atoms in the primitive cell, 26.31 Å³ per atom, 4.34 g/cm³", "Neighbours: K1 and K2 have 7 Se at 3.29 to 3.70 Å [1 more Se at 4.25 Å]. Cu has 4 Se (2 at 2.42 and 2 at 2.44 Å) [CuSe₄ tetrahedron, angles 106 to 116°]. Ga1, Ga2, Ga3 and Ga4 have 4 Se at 2.42 to 2.46 Å [GaSe₄ tetrahedron, angles 103 to 117°]. Se1 has 2 Ga at 2.45 and 2.46 Å (106° apart) and 3 K (1 at 3.29, 1 at 3.30 and 1 at 3.70 Å). Se2, Se3, Se4 and Se5 have 2 Ga at 2.42 to 2.44 Å, 1 Cu at 2.42 to 2.44 Å and 2 K at 3.34 to 3.42 Å. Se6 has 2 Ga at 2.45 and 2.46 Å (106° apart) and 3 K (1 at 3.30, 1 at 3.31 and 1 at 3.70 Å). The shortest Ga–Ga distance is 3.84 Å, Cu–Ga 3.87 Å, K–K 3.90 Å and K–Cu 3.97 Å.", "Formation energy: −0.805 eV per atom, from bcc K (space group Im-3m), fcc Cu (space group Fm-3m), α-Ga (space group Cmce) and trigonal Se (space group P3_121).", "Magnetism: no moments survive from a start with parallel spins.", "Band gap (optB86b-vdW): 1.16 eV, direct, at Γ."]}, "run_times": {"this_calculation": ["The learned potential PET-MAD, first guess at the structure, which DFT may not use (48 atoms): 14 s on 4 vCPUs (AMD EPYC).", "VASP, optB86b-vdW single point, 2 runs (48 atoms): 5.9 min (9 k-points, spin-polarised, light settings) and 10 min (18 k-points) on 32 vCPUs (Intel Xeon).", "The learned potential PET-OMat, finite-difference Hessian to precondition DFT's relaxation (48 atoms): 14 s on 4 vCPUs (AMD EPYC).", "VASP, optB86b-vdW relaxation (48 atoms, 9 k-points, 3 steps): 17 min on 32 vCPUs (Intel Xeon).", "VASP, optB86b-vdW single point with band energies (48 atoms, 9 k-points, bands at 58 k-points): 44 min on 32 vCPUs (Intel Xeon).", "Together these used 41 vCPU-hours."]}}